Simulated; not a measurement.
{"fragment": "WO2F2", "formula": "WO2F2", "covered_by": "O*, 6 in the cell, or 4.8 a nm²", "face": "tetragonal WSi₂(112)", "about": "Part of a network of reactions for the thermal atomic layer deposition of WSi2 on itself. The slab was cut from the crystal at rev-vdW-DF2's lattice (a = 3.226, c = 7.858 Å), and is 8.4 Å thick, with its lowest 57% of atoms held and Si outermost. In rev-vdW-DF2 it had the lowest surface energy of 19 endings of 9 low-index faces that aren't polar, each in its smallest cell, at chemical potentials midway between those of the film's equilibria with its two neighbouring solids. In rev-vdW-DF2's tests of this slab with Cl, CO and an adatom, a finer k-mesh than the energies' moved an energy of adsorption by up to 0.005 eV (0.3%), a wider cell (where the site was the same) by 0.04 eV (2.4%), and more held layers by 0.09 eV (5.5%), where the percentages are of those energies' mean size. Its outer atoms shift off their symmetric places, in patterns that lie within 0.02 eV a cell of one another. The film is taken to be this form of the crystal, though it may grow in another, or be amorphous.", "method": "Plane-wave PAW DFT in our DFT code. rev-vdW-DF2 made the structures and vibrations, from starts that learned potentials proposed, and r²SCAN+rVV10, optB88-vdW and RPBE are single points on those structures. optB88-vdW is close kin to rev-vdW-DF2, so their agreement shows little. RPBE has no dispersion, so it binds large fragments too weakly, to the slab and to each other. A star marks what is adsorbed. Energies are electronic, with no zero-point energy unless they say so. PET-MAD ran with D3 dispersion. The slab is W24Si60, with its lowest 48 atoms held, in a cell of 1.24 nm² by 25 Å, with a dipole correction. Its k-mesh is 2×2 shifted for structures and 3×3 for energies, which are extrapolated from a Gaussian smearing of 0.2 eV. Each energy had a search for lower electronic states. rev-vdW-DF2's also tested for a magnet, and the other methods have spin only where it found one. In a bond or a structure the slab's atoms are marked (s) and the layer's (l), and z is from the slab's highest atom under the layer alone. Atoms count as bonded within 1.22 times the sum of their covalent radii plus 0.1 Å, and hollows of different stacking aren't told apart. Wavenumbers are with the slab held still, so by the reduced mass the stretch of a bond to one of its atoms is too low, by up to about half where that atom is much the lighter. The layer is held still too, so the stretch of a heavy atom's bond to one of its light atoms can be several times too low. The layer's copies are spectators, and whatever the equation names is added to them. Every structure has that same count, which stay whole on the slab but are arranged anew, and its energy is taken against the layer alone, as its own search arranged it, which needn't be the lowest way. What is added can squeeze the spectators into the rest of a small cell, which can cost more than on a wide face at this coverage. Only a metal atom that is added, bare or in a complex, may bond to spectators, and not if one of its ligands is their like. Any other bond to one counts as another species, and so as another step. Whether such a layer would form, or last at a process's temperature, isn't tested here.", "the_layer_alone_in_rev-vdW-DF2": {"copies_by_their_bonds": {"O to 2 Si": 5, "O to 2 Si and 1 W": 1}}, "known_errors": ["Against 9 binding energies of H, O and small molecules on Ru, Rh and Ir, derived from measurements, the mean absolute error was 0.33 eV (29% of the mean size) in rev-vdW-DF2, 0.49 (43%) in r²SCAN+rVV10, 0.33 (29%) in optB88-vdW and 0.29 (25%) in RPBE. In rev-vdW-DF2, all of them were too strong. RPBE's error is mostly that of NH₃ and two alkanes, which it binds too weakly or not at all. In rev-vdW-DF2, 7 differences between them of over 0.2 eV (0.61 on average) were 25% off, and 100% had the right sign. So rev-vdW-DF2 missed our pass mark (0.2 eV and 25%, with differences under 50% off and 85% right in sign). Trends between faces are barely tested. No measured case had a halogen, a precursor or a large ligand, or was on Mo or a compound.", "In all 26 whole reactions that were checked against tabulated enthalpies (of metal halides, carbonyls and RuO₄), all four methods put the way from the gaseous precursor to the film too far uphill, by a mean 1.6 to 1.9 eV a molecule (47% to 57% of the mean size). Their spread doesn't show this error, and how it's shared among the steps is unknown.", "That check is of clean faces. Among spectators only two values were checked, water's binding among O on Ru and CO's barrier to burning among O on Rh (with 0.44 of a layer, against the measured 0.5), and the mean absolute error was 0.18 eV (20% of the mean size) in rev-vdW-DF2, 0.33 (37%) in r²SCAN+rVV10, 0.18 (21%) in optB88-vdW and 0.27 (30%) in RPBE. These are too few for a pass.", "A lower arrangement may exist. A fragment that is no step's reactant has seldom had such a start.", "Of 161 random states and tops on covered faces, a search twice as long from another seed found one lower by over 0.1 eV for 29 (18%), by 1.12 eV at most, and only a higher one for 25. It found one for 1 of the 2 that had none.", "In 14 random cases with no spin in the narrower cells, VASP's r²SCAN+rVV10 gave the saddles' heights over their two ends within 0.008 eV of this program's on average (1.0% of their mean size), and 0.04 eV at worst."], "search": "The learned potential PET-MAD relaxed 124 starts, and then 64 changes to the lowest. Some were set aside, as it broke up (19 starts); it bonded to a spectator (16 starts); one of the slab's atoms left its site (6 starts). Another learned potential relaxed the lowest again. DFT relaxed 5 of the proposed structures.", "reaction": "WO2F2(g) → WO2F2*", "its_energy_eV": {"covered": {"rev-vdW-DF2": -3.27, "r²SCAN+rVV10": -3.86, "optB88-vdW": -3.42, "RPBE": -1.85, "range": "2.01 eV, 65% of their mean size (0.59 eV without RPBE)", "signs": "agree"}, "clean": {"rev-vdW-DF2": -3.0, "r²SCAN+rVV10": -3.47, "optB88-vdW": -3.05, "RPBE": -1.8}}, "rise_from_the_clean_face_eV": {"rev-vdW-DF2": -0.27, "r²SCAN+rVV10": -0.39, "optB88-vdW": -0.36, "RPBE": -0.05, "range": "0.34 eV, 127% of their mean size (0.12 eV without RPBE)", "signs": "agree"}, "in_rev-vdW-DF2": {"bonded": "W to 3 Si and 1 W; F to 1 Si; O to 1 Si (×2)", "bonded_on_the_clean_face": "W to 2 Si and 1 W; O to 1 Si (×2)", "bonds_to_the_slab_Å": {"W1–W(s)": [2.56], "W1–Si(s)": [2.64, 2.68, 3.1], "F2–Si(s)": [1.71], "O4–Si(s)": [1.69], "O5–Si(s)": [1.73]}, "own_bonds_Å": {"W1–F2": 2.32, "W1–F3": 1.88, "W1–O4": 1.86, "W1–O5": 1.85}, "bader_charge_e": -2.12, "bader_charges_e": {"W1": 1.85, "F2": -0.85, "F3": -0.62, "O4": -1.25, "O5": -1.24}, "work_function_eV": {"the_layer_alone": 5.0, "with_it": 5.18}, "to_the_nearest_spectators_Å": ["O5–O(l) 2.52", "W1–O(l) 3.38", "W1–O(l) 3.67"], "structure_Å": "W1 0.00 0.00 1.17; F2 1.80 1.46 1.36; F3 1.37 -0.91 2.09; O4 -1.30 -1.30 1.46; O5 -1.09 1.47 1.47; W(s) 0.33 0.00 -1.37; Si(s) -1.04 2.09 -0.14; Si(s) 2.35 1.44 -0.26; Si(s) -1.15 -2.04 -0.05; O(l) -0.03 3.41 0.25; O(l) -0.06 -3.28 0.37; O(l) -3.59 0.22 0.46"}, "doubts": ["Some of these results are doubtful; see the notes after them."], "notes_on_the_results": {"doubts": ["WO2F2*, with the layer, moves an atom of the slab by about 0.99 Å, so it doesn't simply lie on the face as that was cut."]}, "run_times": ["a search for a fragment's layers with the learned potential PET-MAD (113 atoms): 4,256 s on 16 vCPUs (AMD EPYC).", "anneals by molecular dynamics, and relaxations with a learned potential, and not DFT (90 atoms): 123 s on one shared H100.", "relaxations with a learned potential, and not DFT, 2 runs (90 to 95 atoms): 1 to 2 s each on one shared H100.", "rev-vdW-DF2 relaxation of a slab in our DFT code, 10 runs (90 to 95 atoms): 82 to 303 s each on 16 vCPUs (AMD EPYC, Intel Xeon).", "rev-vdW-DF2 single point on a slab in our DFT code, with a search for lower electronic states, 3 runs (90 to 95 atoms): 22 to 333 s each on 16 vCPUs (AMD EPYC, Intel Xeon).", "a search for a fragment's poses with the learned potential PET-MAD (89 atoms): 862 s on 16 vCPUs (AMD EPYC).", "a search for a fragment's poses among spectators with the learned potential PET-MAD (95 atoms): 495 s on 16 vCPUs (Intel Xeon).", "r²SCAN+rVV10 single point on a slab in our DFT code, with a search for lower electronic states, 2 runs (90 to 95 atoms): 150 to 203 s each on 16 vCPUs (AMD EPYC).", "optB88-vdW single point on a slab in our DFT code, with a search for lower electronic states, 2 runs (90 to 95 atoms): 50 to 72 s each on 16 vCPUs (AMD EPYC, Intel Xeon).", "RPBE single point on a slab in our DFT code, with a search for lower electronic states, 2 runs (90 to 95 atoms): 32 to 51 s each on 16 vCPUs (AMD EPYC).", "rev-vdW-DF2 force constants of an adsorbate by finite differences in our DFT code (95 atoms): 326 s on 16 vCPUs (AMD EPYC)."]}